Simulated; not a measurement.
{"formula": "La2PN", "space_group": "P2/c", "property": "elastic stiffness", "method": {"name": "r²SCAN, from the stresses under strains of about 1% with the atoms relaxed, at 0 K", "program": "dft", "known_error": "In our tests of r²SCAN on semiconductors and insulators without moments, the bulk modulus was typically 6% from the measured one (167 crystals), and the shear modulus 4%, mostly too high (57)."}, "notes": ["The constants are the independent ones, in Voigt's notation, with x along a and y in the plane of a and b.", "The first three moduli are a polycrystal's, as Hill's means of Reuss's and Voigt's bounds, and they give the sound speeds and the Debye temperature. The hydrostatic bulk modulus is a single crystal's, in the limit of zero pressure. The minimum conductivity is Cahill's estimate of what vibrations alone would carry in the same solid fully disordered, at high temperature, and isn't the crystal's.", "An elastically stable crystal can still have unstable vibrations."], "structure": {"cell": {"a": 5.98, "b": 5.947, "c": 12.394, "beta": 116.85}, "sites": [["La", "4g", 0.0976, 0.2243, 0.1046], ["La", "4g", 0.3191, 0.2343, 0.8548], ["P", "4g", 0.3831, 0.2648, 0.3752], ["N", "4g", 0.0502, 0.1707, 0.6233]], "relaxed_in": "r²SCAN", "starting_structure": "a calculated one from the Alexandria database"}, "values": {"bulk_modulus_GPa": 55.2, "shear_modulus_GPa": 36.0, "young_modulus_GPa": 88.7, "poisson_ratio": 0.23, "elastically_stable": true, "elastic_constants_GPa": {"C11": 98.3, "C12": 21.3, "C13": 26.3, "C22": 105, "C23": 26.8, "C33": 155, "C44": 35.0, "C55": 42.5, "C66": 19.5, "C15": -6.8, "C25": 1.4, "C35": 3.3, "C46": 1.7}, "density_g_per_cm3": 5.45, "hydrostatic_bulk_modulus_GPa": 54.0, "bulk_modulus_bounds_GPa": [54.0, 56.4], "shear_modulus_bounds_GPa": [33.6, 38.4], "universal_anisotropy_index": 0.74, "bulk_over_shear_modulus": 1.53, "young_moduli_along_x_y_z_GPa": [89.7, 97.7, 143], "linear_compressibilities_along_x_y_z_per_TPa": [7.67, 6.93, 3.94], "longitudinal_sound_speed_km_per_s": 4.35, "transverse_sound_speed_km_per_s": 2.57, "mean_sound_speed_km_per_s": 2.85, "debye_temperature_K": 292, "minimum_lattice_thermal_conductivity_W_per_m_K": 0.62}, "ground_state": {"method": "r²SCAN", "program": "dft", "energy_above_hull_meV_per_atom": 100, "magnetic_order": "none"}, "notes_on_the_results": {"notes": ["The remaining notes are on the crystal's structure and ground state.", "At its size, the gap in r²SCAN is typically 20 to 40% too narrow, by our tests, and can be under half the real one."]}, "run_times": {"this_property": ["r²SCAN relaxation in a fixed cell for the elastic constants, 9 runs (16 atoms, 144 k-points): from 23 s (3 steps) to 61 s (5 steps) on 16 vCPUs (AMD EPYC), summing to 5.9 min."]}}